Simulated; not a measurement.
{"material": "ZrO2 with Al on 12.5% of the cation sites and W on 6.25% of the cation sites, stress-free", "series": ["Fluorite oxides with 4 Al on cation sites and 2 W on cation sites, in a cell of 32 formula units, stress-free: the host changes", "ZrO2 with 2n Al on cation sites and n W on cation sites, in a cell of 32 formula units, stress-free: the number n changes", "ZrO2 with 4 X on cation sites and 2 W on cation sites, in a cell of 32 formula units, stress-free: the element X changes"], "method": "Plane-wave PAW DFT in our DFT code, with static nuclei, in a neutral periodic cell of 32 formula units, Zr26Al4W2O64. Structures were searched with the learned potential PET-MAD, which also proposed the steps, and relaxed on r²SCAN+rVV10's forces at the k-point (¼, ¼, ¼). Values in r²SCAN, PBEsol and LDA are each relaxed again in that functional, on its own lattice, and HSE06's are single points on the r²SCAN+rVV10 structures. Energies, gaps and charges are taken on four k-points that include Γ, after a search for lower electronic states, which also tries spin in the main method, and in the others if the gap is narrow. A gap is between the last filled and the first empty level there, a defect's included. The smooth cutoff is centred at 570 eV, or 510 eV in HSE06. The cell's edges are free and its angles held, but for the monoclinic phase's own. The polar phase's long axis is a, its polar and spacer layers alternate along b, and its polar axis is c. Space groups are those of the pure oxides. Each phase was tested for a plateau by relaxing its atoms further, towards 0.001 eV/Å, and then its cell if they moved, and any fall of over 0.5 meV per formula unit was kept. The cations are in one fixed quasi-random arrangement. Coordinations are Hoppe's effective ones, with their weighted bond lengths. The search for the tetragonal phase leans against forms in which Hf and Zr lose their eighth bond, and of two searches for a sevenfold phase, one that keeps it whole is preferred to one that half collapses. Two cells' levels are lined up by the mean electrostatic potential at their O atoms. There is no vibrational, surface or interface energy.", "known_errors": ["The checks against measurements give mean differences, for r²SCAN+rVV10 unless another method is named. Our marks were set beforehand. A value's is in brackets, and changes between compositions or stresses have to be within 50% of their size, with 80% going the right way.", "The polar phase's lattice constants, against measured ones of HfO2 with Ce, Y or Zr and of ZrO2: 0.6% off on 16 values (mark 1%). This met our marks.", "The HSE06 gap, against a film of Hf0.5Zr0.5O2: 6% too high on 1 value (mark 10%). This met our marks.", "The tetragonal phase's energy over the monoclinic's at 0 K, against the heats of that change in hot HfO2 and ZrO2: 28% too high on 2 values (mark 30%); the change is 98% off. This missed our marks.", "Whether the dopants with which one lab found a high remanent polarisation (Y, La, Sr, Ba, Nd, Sm and Er) favour polar over monoclinic HfO2, at 6.25%, more than those with a low one (Al, Ga, In, Mg, Co and Ni): 42 of 42 pairs go the right way. This met our marks. The order within either group wasn't tested.", "Which way HfO2's phases move with more Y, Sr, Ba, Mg or Ce, against experiment: 5 of 6 go the right way. This met our marks. The wrong one is Mg's.", "Other dopants weren't checked, nor the effects of vacancies or strain.", "VASP's r²SCAN+rVV10 differs by 6% on 23 energies (of 36 meV per formula unit on average).", "In undoped crystals, on 33 energies (of 47 meV per formula unit on average), the differences from the RPA are 6% for r²SCAN+rVV10, 33% for r²SCAN, 13% for PBEsol, 35% for LDA and 50% for HSE06.", "A doped cell's stress-free phases are searched twice, the second time harder. So a lower form may remain.", "Another quasi-random arrangement of the dopants changed 84 energies between phases by 24% on average, and 28 meV per formula unit at most."], "doubts": ["Some of these results are doubtful; see the notes after them."], "energy_over_the_monoclinic_phase_meV_per_formula_unit": {"antipolar orthorhombic (Pbca)": {"r²SCAN+rVV10": 82.5, "r²SCAN": 103.4, "PBEsol": 90.4, "LDA": 72.5, "HSE06": 123.7, "methods_agree_on_the_sign": "yes"}, "tetragonal (P4₂/nmc)": {"r²SCAN+rVV10": -11.0, "r²SCAN": 2.4, "PBEsol": 9.1, "LDA": -7.8, "HSE06": 15.7, "methods_agree_on_the_sign": "no"}}, "lowest_of_these": {"r²SCAN+rVV10": "tetragonal", "r²SCAN": "monoclinic", "PBEsol": "monoclinic", "LDA": "tetragonal", "HSE06": "monoclinic"}, "r²SCAN+rVV10_over_the_polar_phase_in_two_other_quasi_random_arrangements_searched_once_meV_per_formula_unit": ["no polar phase was found", "no polar phase was found"], "phases": {"polar orthorhombic (Pca2₁)": {"search": "PET-MAD relaxed 51 starts, of which 16 kept this phase, and r²SCAN+rVV10 refined 6.", "not_found": "In r²SCAN+rVV10 it relaxed to a structure nearer to the tetragonal phase. It ended 0.33 Å rms from the pure tetragonal phase, with 1 atom over 0.7 Å from its sites, and 14% of the way to the polar phase. That end lies at -11.0 meV per formula unit from the monoclinic phase."}, "monoclinic (P2₁/c)": {"search": "PET-MAD relaxed 51 starts, of which 51 kept this phase, and r²SCAN+rVV10 refined 5.", "r²SCAN+rVV10": {"a_b_c_A": [5.339, 5.089, 5.099], "angles_deg": [90.0, 90.0, 98.4], "volume_per_cation_site_A3": 34.26, "by_element": {"Al": {"coordination": 5.0, "bond_A": 1.9, "bader_charge_e": 2.59}, "Zr": {"coordination": 6.4, "bond_A": 2.125, "bader_charge_e": 2.68}, "W": {"coordination": 5.3, "bond_A": 1.917, "bader_charge_e": 3.12}, "O": {"coordination": 3.0, "bond_A": 2.074, "bader_charge_e": -1.35}}}, "r²SCAN": {"a_b_c_A": [5.355, 5.103, 5.112], "angles_deg": [90.0, 90.0, 98.6]}, "PBEsol": {"a_b_c_A": [5.311, 5.082, 5.114], "angles_deg": [90.0, 90.0, 99.0]}, "LDA": {"a_b_c_A": [5.251, 5.038, 5.087], "angles_deg": [90.0, 90.0, 99.0]}, "gap_eV": {"r²SCAN+rVV10": 3.03, "r²SCAN": 3.07, "PBEsol": 2.58, "LDA": 2.51, "HSE06": 4.07}}, "antipolar orthorhombic (Pbca)": {"search": "PET-MAD relaxed 51 starts, of which 51 kept this phase, and r²SCAN+rVV10 refined 5.", "r²SCAN+rVV10": {"a_b_c_A": [5.201, 4.974, 5.04], "volume_per_cation_site_A3": 32.59, "by_element": {"Al": {"coordination": 5.4, "bond_A": 1.964, "bader_charge_e": 2.6}, "Zr": {"coordination": 6.7, "bond_A": 2.14, "bader_charge_e": 2.68}, "W": {"coordination": 6.3, "bond_A": 1.964, "bader_charge_e": 3.13}, "O": {"coordination": 3.2, "bond_A": 2.098, "bader_charge_e": -1.35}}}, "r²SCAN": {"a_b_c_A": [5.213, 4.998, 5.055]}, "PBEsol": {"a_b_c_A": [5.191, 4.966, 5.03]}, "LDA": {"a_b_c_A": [5.151, 4.928, 4.989]}, "gap_eV": {"r²SCAN+rVV10": 2.47, "r²SCAN": 2.69, "PBEsol": 2.13, "LDA": 2.09, "HSE06": 3.49}}, "tetragonal (P4₂/nmc)": {"search": "PET-MAD relaxed 67 starts, of which 67 kept this phase, and r²SCAN+rVV10 refined 6.", "r²SCAN+rVV10": {"a_b_c_A": [5.224, 5.036, 5.052], "volume_per_cation_site_A3": 33.23, "by_element": {"Al": {"coordination": 4.5, "bond_A": 1.848, "bader_charge_e": 2.59}, "Zr": {"coordination": 6.4, "bond_A": 2.136, "bader_charge_e": 2.69}, "W": {"coordination": 5.3, "bond_A": 1.898, "bader_charge_e": 3.13}, "O": {"coordination": 2.9, "bond_A": 2.064, "bader_charge_e": -1.35}}, "rms_shift_from_the_pure_phase_A": 0.33, "share_of_Hf_and_Zr_with_eight_bonds_of_those_that_vacancies_allow": 0.58}, "r²SCAN": {"a_b_c_A": [5.249, 5.047, 5.065]}, "PBEsol": {"a_b_c_A": [5.207, 5.031, 5.046]}, "LDA": {"a_b_c_A": [5.145, 4.995, 5.006]}, "gap_eV": {"r²SCAN+rVV10": 3.28, "r²SCAN": 3.3, "PBEsol": 2.93, "LDA": 2.86, "HSE06": 4.34}}, "non-polar orthorhombic (Pbcn)": {"search": "PET-MAD relaxed 51 starts, of which 51 kept this phase, and r²SCAN+rVV10 refined 2.", "not_found": "In r²SCAN+rVV10 it relaxed to a structure nearer to the polar phase. It ended 0.26 Å rms from the pure polar phase, with 2 atoms over 0.7 Å from its sites, and 37% of the way to the Pbcn phase. That end lies at +26.1 meV per formula unit from the monoclinic phase."}}, "r²SCAN+rVV10_structure_of_the_polar_start's_end": {"cell_A": [[10.448, 0.0, 0.0], [0.0, 10.072, 0.0], [0.0, 0.0, 10.106]], "fractional_positions": {"Al": "0.0012 0.0074 0.0048; 0.5083 0.5314 0.5914; 0.5124 0.7504 0.7823; 0.7677 0.4919 0.2605", "Zr": "0.9942 0.9961 0.5015; 0.0010 0.2386 0.2504; 0.0033 0.2441 0.7625; 0.9906 0.5096 0.0132; 0.0005 0.4999 0.5130; 0.0004 0.7679 0.2417; 0.9910 0.7669 0.7689; 0.2578 0.0119 0.2759; 0.2573 0.0138 0.7808; 0.2466 0.2579 0.0115; 0.2626 0.2555 0.5293; 0.2449 0.5090 0.7614; 0.2579 0.7681 0.0073; 0.2470 0.7671 0.5225; 0.5066 0.9923 0.0260; 0.4951 0.9948 0.5386; 0.5250 0.2665 0.7619; 0.4841 0.5029 0.0199; 0.4989 0.7218 0.2980; 0.7394 0.9728 0.2789; 0.7447 0.9956 0.7756; 0.7525 0.2452 0.0143; 0.7675 0.2490 0.5083; 0.7668 0.4964 0.7666; 0.7292 0.7323 0.0432; 0.7457 0.7242 0.5257", "W": "0.2319 0.5195 0.2560; 0.5362 0.2467 0.2743", "O": "0.1707 0.1516 0.1616; 0.1017 0.1245 0.3934; 0.1534 0.1299 0.6534; 0.0994 0.1164 0.9034; 0.0891 0.3968 0.1481; 0.1919 0.3852 0.3768; 0.1126 0.3720 0.6317; 0.1467 0.3680 0.8821; 0.1476 0.6384 0.1323; 0.0759 0.6028 0.3536; 0.1536 0.6170 0.6172; 0.0848 0.6169 0.8723; 0.0905 0.8913 0.1068; 0.1465 0.8645 0.3677; 0.0869 0.8628 0.6159; 0.1638 0.8550 0.8560; 0.4249 0.1306 0.1851; 0.3421 0.0997 0.4322; 0.4006 0.1441 0.6678; 0.3477 0.1039 0.9351; 0.3235 0.4042 0.1422; 0.4322 0.3335 0.3776; 0.3725 0.4051 0.6278; 0.3998 0.3605 0.8927; 0.3870 0.6321 0.1576; 0.3194 0.6134 0.3852; 0.4027 0.6509 0.6753; 0.3271 0.5980 0.9207; 0.3452 0.8970 0.1326; 0.3983 0.8607 0.3984; 0.3344 0.9043 0.6311; 0.4132 0.8586 0.8901; 0.6659 0.1091 0.1447; 0.6012 0.1161 0.3919; 0.6522 0.1301 0.6372; 0.5959 0.1347 0.8976; 0.5723 0.3408 0.1219; 0.6849 0.3504 0.3468; 0.6191 0.3927 0.6292; 0.6498 0.3936 0.8926; 0.6430 0.5914 0.1757; 0.5677 0.6142 0.4483; 0.6436 0.6371 0.6841; 0.5732 0.6545 0.9263; 0.5917 0.8539 0.1684; 0.6428 0.8649 0.4214; 0.5794 0.8858 0.6853; 0.6669 0.8955 0.9325; 0.9182 0.1288 0.1024; 0.8521 0.1105 0.3714; 0.9056 0.1247 0.6210; 0.8374 0.1566 0.8567; 0.8401 0.3745 0.1463; 0.9313 0.3463 0.4049; 0.8637 0.3703 0.6429; 0.9014 0.3858 0.8903; 0.8883 0.6217 0.1492; 0.8217 0.5826 0.4049; 0.8995 0.6221 0.6424; 0.8388 0.6432 0.8964; 0.8435 0.8674 0.1468; 0.8922 0.8519 0.3937; 0.8349 0.8663 0.6481; 0.9168 0.9129 0.8833"}}, "notes_on_the_results": {"doubts": ["The cell that is listed as tetragonal is so only on average. It has distorted with the cell's own period, and only 58% of the Hf and Zr that could have eight bonds keep them. An undistorted tetragonal phase would lie higher."]}, "run_times": ["one phase's search with PET-MAD, and its r²SCAN+rVV10 relaxations in our DFT code, 20 runs (96 atoms): 126 to 2,574 s each on 8 vCPUs (AMD EPYC, AMD EPYC 9755, Intel Xeon).", "tighter r²SCAN+rVV10 relaxations of the phases in our DFT code, 9 runs (96 atoms): 47 to 181 s each on 8 vCPUs (AMD EPYC 9755).", "r²SCAN+rVV10 single points in our DFT code, with a search for lower electronic states and Bader charges (96 atoms): 746 s on 8 vCPUs (AMD EPYC 9755).", "the phases, bands and saddle relaxed again in r²SCAN, in our DFT code, with steps from PET-MAD (96 atoms): 216 s on 8 vCPUs (AMD EPYC 9755).", "tighter r²SCAN relaxations of the phases in our DFT code (96 atoms): 152 s on 8 vCPUs (AMD EPYC 9755).", "r²SCAN single points in our DFT code, with a search for lower electronic states (96 atoms): 200 s on 8 vCPUs (AMD EPYC 9755).", "the phases, bands and saddle relaxed again in PBEsol, in our DFT code, with steps from PET-MAD (96 atoms): 178 s on 8 vCPUs (AMD EPYC 9755).", "tighter PBEsol relaxations of the phases in our DFT code (96 atoms): 141 s on 8 vCPUs (AMD EPYC 9755).", "PBEsol single points in our DFT code, with a search for lower electronic states (96 atoms): 69 s on 8 vCPUs (AMD EPYC 9755).", "the phases, bands and saddle relaxed again in LDA, in our DFT code, with steps from PET-MAD (96 atoms): 147 s on 8 vCPUs (AMD EPYC 9755).", "tighter LDA relaxations of the phases in our DFT code (96 atoms): 112 s on 8 vCPUs (AMD EPYC 9755).", "LDA single points in our DFT code, with a search for lower electronic states (96 atoms): 50 s on 8 vCPUs (AMD EPYC 9755).", "HSE06 single points in our DFT code, with a search for lower electronic states (96 atoms): 25 s on one H100."]}